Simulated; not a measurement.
{"formula": "Tl2Nb6VCl18", "space_group": "R-3", "property": "band gap and magnetic moments under pressure", "method": {"name": "r²SCAN+U (U = 1 eV on V), from cells of slightly less and more volume with the shape and atoms relaxed, at 0 K", "program": "dft", "known_error": "In our tests of r²SCAN on nine mostly stiff crystals without moments, the gap's dE/d ln V was on average 1.0 eV from the measured one and its dE/dP 7 meV per GPa, though a soft crystal's error per GPa can be many times that, and those tests say nothing of a magnet's slopes."}, "notes": ["The slopes leave out spin–orbit coupling, which can change them.", "The remaining notes are on the crystal's structure and ground state.", "In our tests on five chlorides and bromides, the gap in r²SCAN with a U was up to 1.5 eV too narrow.", "r²SCAN+U can choose the wrong magnetic order, or give one to a crystal that really has none."], "caution": "Some of these results are doubtful; see the notes after them.", "structure": {"cell": {"a": 9.202, "c": 25.345}, "sites": [["Tl", "6c", 0, 0, 0.278], ["Nb", "18f", 0.0439, 0.2016, 0.547], ["V", "3a", 0, 0, 0], ["Cl", "18f", 0.029, 0.2409, 0.9419], ["Cl", "18f", 0.0482, 0.2442, 0.1675], ["Cl", "18f", 0.0508, 0.2364, 0.389]], "relaxed_in": "r²SCAN+U (U = 1 eV on V)", "starting_structure": "a measured one from the Crystallography Open Database"}, "values": {"gap_slope_with_pressure_meV_per_GPa": -17.0, "gap_slope_with_log_volume_eV": 0.55, "least_direct_gap_slope_with_log_volume_eV": 0.41, "log_moment_slope_with_log_volume": -0.02, "hydrostatic_bulk_modulus_GPa": 32.4}, "ground_state": {"method": "r²SCAN+U", "program": "dft", "energy_above_hull_meV_per_atom": 2, "band_gap_eV": 0.92, "band_gap_with_spin_orbit_eV": 0.89, "magnetic_order": "ferromagnetic", "kind_of_order_is_decided_in_this_method": false}, "notes_on_the_results": {"notes": ["With 2% less and more volume (steps of 0.02 in ln V), and the shape and atoms relaxed, in the same magnetic order, the pressure changes by +0.70 and −0.60 GPa, which is a bulk modulus of 32.4 GPa. Each 1% of volume changes a by 0.37% and c by 0.26%.", "The r²SCAN+U gap changes by −12 meV when squeezed and by +10 meV when stretched, so dE/d ln V is 0.55 eV and dE/dP is −17.0 meV per GPa.", "The least direct gap changes by −9 meV when squeezed and by +8 meV when stretched, so its dE/d ln V is 0.41 eV and its dE/dP is −12.7 meV per GPa.", "The integral of the spin density's size, which is 0.12 μB per atom, changes by +0.05% when squeezed and by −0.05% when stretched, so d ln m/d ln V is −0.02. The net moment doesn't change.", "A slope of under 1 eV in the volume is within the method's error, so even its sign is unsure.", "The remaining notes are on the crystal's structure and ground state.", "The magnetic order is undecided, since the lowest states are too close to rank with confidence. The spins lie 9.2 Å or more apart and hardly couple, so they would be paramagnetic at all but the lowest temperatures."]}, "run_times": {"this_property": ["r²SCAN+U relaxation in a fixed cell, 7 runs (27 atoms, 4×4×4 k-mesh, spin-polarised): from 20 s (1 step) to 57 s (5 steps) on 16 vCPUs (AMD EPYC), summing to 4.5 min.", "r²SCAN+U single point with band energies, 3 runs (27 atoms, 4×4×4 k-mesh, bands at 32 k-points, spin-polarised): 26 to 31 s each on 16 vCPUs (AMD EPYC), summing to 88 s.", "Together these used 95 vCPU-minutes."]}}